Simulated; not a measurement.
{"formula": "SrAl4O7", "space_group": "C2/c", "property": "core-level binding energy in X-ray photoemission", "of": {"line": "Sr 3d5/2"}, "method": {"name": "HSE06 without the valence electrons' spin–orbit coupling, with a core electron taken out of one atom in a supercell of 48 atoms, and the valence electrons relaxed (ΔSCF)", "program": "dft", "known_error": "In our tests without moments, this calculation in HSE06 put 15 measured lines of elements past Ti too low by 0.4 to 2.8 eV, so only differences between one element's crystals should be set against measurements."}, "notes": ["The hole leaves the supercell charged. The DFT code adds 0.90 eV for its periodic images, with the electrons' permittivity of 2.6 to 2.7 that it gives in r²SCAN.", "Counted from the valence band's top, an energy tells as much of that top as of the atom's charge, and a spectrum that is counted from the Fermi level would lie higher.", "The energies are the calculation's own, with no measured line to set their scale. In the supercell, the DFT code's search for a lower state of the electrons was off. Satellites, vibrations and surfaces are left out.", "The remaining notes are on the crystal's structure and ground state.", "The gap in r²SCAN is typically 20 to 30% too narrow, by our tests."], "structure": {"cell": {"a": 13.058, "b": 9.03, "c": 5.549, "beta": 106.17}, "sites": [["Sr", "4e", 0, 0.1894, 0.25], ["Al", "8f", 0.1214, 0.4402, 0.7654], ["Al", "8f", 0.1686, 0.0867, 0.7941], ["O", "4e", 0, 0.4749, 0.25], ["O", "8f", 0.119, 0.0377, 0.045], ["O", "8f", 0.1249, 0.259, 0.6704], ["O", "8f", 0.1903, 0.445, 0.097]], "relaxed_in": "r²SCAN", "starting_structure": "a measured one from the Crystallography Open Database"}, "values": {"binding_energy_from_the_valence_band_top_eV": 129.89, "counted_from": "the valence band's top"}, "ground_state": {"method": "r²SCAN", "program": "dft", "energy_above_hull_meV_per_atom": 12, "magnetic_order": "none"}, "notes_on_the_results": {"notes": ["The same calculation in plain r²SCAN gives 132.04 eV. Part of that difference is the core's own, and alike in all of the element's crystals."]}, "run_times": {"this_property": ["HSE06 single point (24 atoms, 18 k-points): 38 s on 16 vCPUs (AMD EPYC).", "r²SCAN DFPT permittivity and Born charges with their ground state (24 atoms, 32 k-points, 64-point k-mesh for the field's response in a reduced basis): 56 s on 16 vCPUs (AMD EPYC).", "pydefect, image-charge correction: 2 s on 4 vCPUs (Intel Xeon).", "HSE06 ΔSCF core-level binding energy from a ground state and a spin-polarised core-hole run (48 atoms, 9 k-points): 5.0 min on 16 vCPUs (AMD EPYC).", "r²SCAN single point (24 atoms, 18 k-points): 8 s on 4 vCPUs (AMD EPYC).", "r²SCAN ΔSCF core-level binding energy from a ground state and a spin-polarised core-hole run (48 atoms, 9 k-points): 58 s on 16 vCPUs (Intel Xeon).", "Together these used 2.0 vCPU-hours."]}}